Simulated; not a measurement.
{"title": "On bare anatase TiO₂(101), one Ti atom takes 4 hfac", "sort": "removal by an acid", "process": "A model of a step in thermal atomic layer etching. Materials and reagents are varied systematically, so this pair needn't be a known or workable etch.", "surface": "bare anatase TiO₂(101). The reacting atom is one of the top Ti atoms, chosen for its low coordination. It starts with 5 O as neighbours.", "notation": "Each energy is that of its equation's right side less the left, so it's negative where energy is released. What isn't in square brackets is a gas. hfac is hexafluoroacetylacetonate.", "series": [{"series": "On oxides, a metal atom takes 4 hfac", "what_changes": "the surface", "here": "bare anatase TiO₂(101)"}, {"series": "On bare anatase TiO₂(101), one Ti atom takes 4 of an anionic ligand", "what_changes": "the ligand", "here": "hfac"}, {"series": "On bare anatase TiO₂(101), one Ti atom takes one hfac after another", "what_changes": "their number", "here": 4}, {"series": "On oxides, a metal atom takes as many hfac as its valence", "what_changes": "the surface", "here": "bare anatase TiO₂(101)"}], "method": {"slab": "The slab was cut from the bulk crystal, with 4 corrugated layers, of which the lowest is held. Its back is bare and relaxed. For this record DFT relaxed all but the 48 held atoms of the slab's 192 (Ti₆₄O₁₂₈), in a periodic cell of 12.73 by 12.73 Å at 107° (1.55 nm²) that is 32.5 Å high.", "dft": "Plane-wave PAW DFT in our DFT code, with a cutoff of 570 eV (around which the plane waves fade out), the Γ point alone, Gaussian smearing of 0.02 eV and a dipole correction. Each gas is one molecule in a box, at the same cutoff. Structures were converged on r²SCAN+rVV10's own forces, to 0.03 eV/Å unless a doubt says otherwise, by our optimiser, in which a learned potential only chooses the next point. Each energy is then a single point with a search for lower electronic states, magnetic ones included. The values in HSE06-D3(BJ), rev-vdW-DF2, RPBE and ωB97M-V are such single points on r²SCAN+rVV10's structures, and not those methods' own minima or saddles. RPBE has no dispersion term, so can put a state that dispersion binds, as it does a large adsorbed molecule, far too high.", "search": "Each changed surface was searched with the potential PET-MAD-S 1.6, learned from r²SCAN without spin, with D3(BJ) added, in 480 to 576 relaxations from random starts, short hot dynamics, ligands placed anew, hops of anions and hops of protons. Only forms in which every ligand is whole and bonded to the reacting atom, and no other metal atom has moved by over 1.6 Å, were counted. Those counts include a deeper search, from new starts and with more moves of anions, for the surface with 3 hfac on its Ti atom and 3 H on its O atoms, the surface with 4 hfac on its Ti atom and 4 H on its O atoms and the surface without its Ti atom and with 4 H in its place. For the surface with 4 hfac on its Ti atom and 4 H on its O atoms, DFT also relaxed a form that was found from another start. The vacancy was also searched without the limit on moves, which gained 0.1 eV at most. More starts were then made from these states' forms and their relatives' (with other ligands, or more or fewer, on this slab or a like one), and most were first relaxed and ranked with a second learned potential. Such a start led DFT to the given form of [the surface with 3 hfac on its Ti atom and 3 H on its O atoms]. This record's counts and times leave out that ranking, and the starts that weren't kept. Molecules' shapes and spins were searched with the learned potential OrbMol-v2. DFT relaxed the lowest one or few of each, and its own lowest is given. A lower form may exist.", "crystal": "The bulk crystal is TiO₂ in the space group I4_1/amd, relaxed in r²SCAN+rVV10, with a 6×6×7 mesh of k-points."}, "known_errors": ["This sort missed our check against whether acetylacetone etches oxide powders continuously, a little or not at all, which tests only an order. Over 9 cases, the energy of an atom's whole removal from one flat face in r²SCAN+rVV10 put 7 of 20 like pairs (35%) in the measured order, where the mark was 75% and chance gives 50%. So these energies alone don't tell which oxides an acid etches. No other acid was tested. Split afterwards, 4 of 6 pairs of one valence were right, but only 3 of the other 14. The likely reason is that these energies lack the entropy of the gas that is used up, and so favour a metal that takes more ligands.", "A search with twice the effort and another seed led DFT to a form of one of the changed surfaces over 0.1 eV lower in 11 of 46 repeated cases (by up to 1.33 eV). Those repeats were made without any deeper search. On halides, slabs with 1.5 to 2.1 times the atoms changed 12 cases' energies by 0.076 eV on average (2.1% of their mean size), and by at most 0.22. VASP, on the same structures and where it found the same total moments, changed 26 cases' energies by 0.035 eV on average (1.3% of their mean size), and by at most 0.18. A finer k-mesh changed 24 cases' energies by 0.007 eV on average (0.2% of their mean size), and by at most 0.08.", "With two or more ligands on the atom, one search alone can miss a far lower form. ", "Molecules and crystals passed our check of the changes between like cases, against measured or tabulated enthalpies, which include the vibrations that these energies lack. r²SCAN+rVV10's mean errors, with their shares of the enthalpies' mean size, were 0.17 eV (5%) for 19 sublimations of halides, 0.10 eV (9%) for 13 gaseous dimers and adducts, 0.31 eV (33%) for 9 gas reactions that each exchange two to four F for Cl (half of it from InF₃ alone) and 0.33 eV (35%) for 4 reactions that form gaseous acetylacetonates. In the first two groups its values mostly lie above the enthalpies. On r²SCAN+rVV10's structures the four shares were 4, 8, 50 and 52% in HSE06-D3(BJ); 11, 10, 39 and 46% in rev-vdW-DF2; 43, 42, 41 and 53% in RPBE; 4, 5, 35 and 24% in ωB97M-V.", "Energies are electronic ones, extrapolated to no smearing, with no zero-point, thermal or entropy terms and no spin–orbit coupling. They hold for this slab and coverage, and the slab's size wasn't varied for this case.", "These are differences between minima. No barrier was calculated, nor any decomposition of the ligands, and each gas is the one written molecule, though some would condense or form larger ones."], "doubts": ["Some of these results are doubtful; see the notes after them."], "values": [{"quantity": "energy to take up the last ligand from its acid", "definition": "[the surface with 3 hfac on its Ti atom and 3 H on its O atoms] + Hhfac → [the surface with 4 hfac on its Ti atom and 4 H on its O atoms]", "eV": {"r²SCAN+rVV10": -1.54, "HSE06-D3(BJ)": -1.0, "rev-vdW-DF2": -0.91, "RPBE": 1.65, "ωB97M-V": -1.49}, "agreement": "The 4 methods with dispersion agree on the sign, and span 0.63 eV, or 41% of r²SCAN+rVV10's value. RPBE, without dispersion, has the opposite sign to r²SCAN+rVV10."}, {"quantity": "energy for the atom to leave with its ligands", "definition": "[the surface with 4 hfac on its Ti atom and 4 H on its O atoms] → [the surface without its Ti atom and with 4 H in its place] + Ti(hfac)₄", "eV": {"r²SCAN+rVV10": 3.22, "HSE06-D3(BJ)": 2.96, "rev-vdW-DF2": 2.14, "RPBE": -2.11, "ωB97M-V": 3.37}, "agreement": "The 4 methods with dispersion agree on the sign, and span 1.23 eV, or 38% of r²SCAN+rVV10's value. RPBE, without dispersion, has the opposite sign to r²SCAN+rVV10."}, {"quantity": "energy of the whole removal from this site", "definition": "[the starting surface] + 4 Hhfac → [the surface without its Ti atom and with 4 H in its place] + Ti(hfac)₄", "eV": {"r²SCAN+rVV10": -1.6, "HSE06-D3(BJ)": -0.72, "rev-vdW-DF2": -1.2, "RPBE": 0.52, "ωB97M-V": -1.4}, "agreement": "The 4 methods with dispersion agree on the sign, and span 0.88 eV, or 55% of r²SCAN+rVV10's value. RPBE, without dispersion, has the opposite sign to r²SCAN+rVV10."}, {"quantity": "energy of the whole removal from the bulk crystal", "definition": "[one Ti atom's share of the bulk crystal] + 4 Hhfac → Ti(hfac)₄ + 2 H₂O", "eV": {"r²SCAN+rVV10": -0.04, "HSE06-D3(BJ)": 0.63, "rev-vdW-DF2": 0.11, "RPBE": 0.89, "ωB97M-V": 0.11}, "agreement": "The 4 methods with dispersion disagree on the sign, and span 0.67 eV. RPBE, without dispersion, has the opposite sign to r²SCAN+rVV10."}], "notes": ["In the search for the surface with 3 hfac on its Ti atom and 3 H on its O atoms, the learned potential met a form 1.45 eV below the given one, in which a ligand was no longer bonded to the reacting atom, and which DFT didn't calculate. That form was passed over, so the state may be metastable.", "With 3 hfac, the Ti atom has moved 3.0 Å from its site, and is already partly removed.", "With 4 hfac, the Ti atom has moved 3.1 Å from its site, and is already partly removed.", "Around the vacancy, 1 proton lies under the surface, and no way there was calculated. So that state's energy isn't that of binding on top."], "states": {"about": "All of these are r²SCAN+rVV10's, unless a key names another method. An atom's number is its place in the cell, and a bonded neighbour is any atom within about 1.3 times the sum of the covalent radii. A slab's gap and edges are those of the whole thin slab at its k-points, surface states and underside included, so they aren't the material's own. Where a molecule has no bound empty level, its LUMO is a state of its box. The dipole is the whole cell's, and is positive where its positive end is on top. Numbers differ from state to state. Positions are those of the reacting atom, its ligands and their bonded neighbours, or of the atoms around a vacancy, with the vacuum along +z.", "each": [{"state": "the starting surface", "formula": "Ti₆₄O₁₂₈", "bonded_neighbours_Å": {"Ti181": "O149 1.77, O189 1.82, O173 1.97, O175 1.97, O164 2.03"}, "bonds_that_tie_it_to_the_surface_Å": {"Ti181": [1.77, 1.82, 1.97, 1.97, 2.03]}, "bader_charges_e": {"Ti181": 2.29}, "gap_eV": {"r²SCAN+rVV10": 2.84, "HSE06-D3(BJ)": 3.98}, "band_edges_from_the_vacuum_eV": {"r²SCAN+rVV10": {"highest_filled": -7.83, "lowest_empty": -4.99}, "HSE06-D3(BJ)": {"highest_filled": -8.55, "lowest_empty": -4.58}}, "dipole_e_Å": 0.01}, {"state": "the surface with 3 hfac on its Ti atom and 3 H on its O atoms", "formula": "Ti₆₄C₁₅H₆O₁₃₄F₁₈", "other_starts_relaxed_by_dft_lie_higher_by_eV": [0.13, 0.17, 0.32, 0.34, 0.38, 0.42, 0.45], "bonded_neighbours_Å": {"Ti181": "O189 1.74, O222 1.90, O224 1.99, O196 2.00, O208 2.01, O236 2.14", "H193": "O173 0.97", "H194": "O149 0.97", "H195": "O175 0.97"}, "bonds_that_tie_it_to_the_surface_Å": {"Ti181": [1.74]}, "ligands'_bonds_to_metal_atoms_Å": ["hfac: O196–Ti181 2.00, O208–Ti181 2.01", "hfac: O210–Ti182 2.16, O222–Ti181 1.90", "hfac: O224–Ti181 1.99, O236–Ti181 2.14"], "rise_from_its_starting_place_Å": 2.72, "bader_charges_e": {"Ti181": 2.34, "O196": -1.19, "O208": -1.18, "O210": -1.21, "O222": -1.2, "O224": -1.19, "O236": -1.2, "sum over the ligands": -1.97}, "gap_eV": {"r²SCAN+rVV10": 2.7, "HSE06-D3(BJ)": 3.55}, "dipole_e_Å": 0.47}, {"state": "the surface with 4 hfac on its Ti atom and 4 H on its O atoms", "formula": "Ti₆₄C₂₀H₈O₁₃₆F₂₄", "other_starts_relaxed_by_dft_lie_higher_by_eV": [1.28, 1.3, 1.33, 1.36], "bonded_neighbours_Å": {"Ti181": "O189 1.71, O223 1.94, O237 1.96, O209 1.98, O251 2.07, O239 2.20", "H193": "O173 0.98", "H194": "O191 0.97", "H195": "O149 1.00", "H196": "O188 0.97"}, "bonds_that_tie_it_to_the_surface_Å": {"Ti181": [1.71]}, "ligands'_bonds_to_metal_atoms_Å": ["hfac: O197–Ti183 2.09, O209–Ti181 1.98", "hfac: O211–Ti182 2.22, O223–Ti181 1.94", "hfac: O225–Ti184 2.14, O237–Ti181 1.96", "hfac: O239–Ti181 2.20, O251–Ti181 2.07"], "rise_from_its_starting_place_Å": 2.76, "bader_charges_e": {"Ti181": 2.35, "O197": -1.22, "O209": -1.2, "O211": -1.2, "O223": -1.2, "O225": -1.2, "O237": -1.21, "O239": -1.2, "O251": -1.21, "sum over the ligands": -2.81}, "gap_eV": {"r²SCAN+rVV10": 2.47, "HSE06-D3(BJ)": 3.34}, "band_edges_from_the_vacuum_eV": {"r²SCAN+rVV10": {"highest_filled": -7.09, "lowest_empty": -4.62}, "HSE06-D3(BJ)": {"highest_filled": -7.57, "lowest_empty": -4.22}}, "dipole_e_Å": 0.31}, {"state": "Hhfac", "formula": "C₅H₂O₂F₆", "bonded_neighbours_Å": {"H1": "O14 1.01"}, "bader_charges_e": {"H1": 0.65, "O14": -1.16}}, {"state": "the surface without its Ti atom and with 4 H in its place", "formula": "Ti₆₃H₄O₁₂₈", "other_starts_relaxed_by_dft_lie_higher_by_eV": [0.05, 0.14], "bonded_neighbours_Å": {"H192": "O175 0.98", "H193": "O188 0.96", "H194": "O149 0.97", "H195": "O173 0.98", "O188": "H193 0.96, Ti157 1.92", "O149": "H194 0.97, Ti133 1.99, Ti157 1.99", "O164": "Ti156 1.84, Ti154 1.84", "O175": "H192 0.98, Ti182 1.96, Ti156 2.02", "O173": "H195 0.98, Ti179 1.96, Ti154 2.02"}, "gap_eV": {"r²SCAN+rVV10": 2.83, "HSE06-D3(BJ)": 3.96}, "dipole_e_Å": 0.21}, {"state": "Ti(hfac)₄", "formula": "TiC₂₀H₄O₈F₂₄", "other_starts_relaxed_by_dft_lie_higher_by_eV": [0.0], "bonded_neighbours_Å": {"Ti1": "8 O at 2.00 to 2.17"}, "bader_charges_e": {"Ti1": 2.38, "O2": -1.16, "O14": -1.16, "O16": -1.16, "O28": -1.16, "O30": -1.16, "O42": -1.16, "O44": -1.16, "O56": -1.16}, "homo_lumo_gap_eV": {"r²SCAN+rVV10": 2.43, "HSE06-D3(BJ)": 3.27}}, {"state": "H₂O", "formula": "H₂O", "bonded_neighbours_Å": {"H1": "O2 0.96"}, "bader_charges_e": {"H1": 0.57, "O2": -1.14}}]}, "notes_on_the_results": {"doubts": ["In the surface with 3 hfac on its Ti atom and 3 H on its O atoms the ligands come within 2.6 Å of their periodic images, so its energy is that of a crowded layer.", "In the surface with 4 hfac on its Ti atom and 4 H on its O atoms the ligands come within 2.6 Å of their periodic images, so its energy is that of a crowded layer."]}, "run_times": ["r²SCAN+rVV10 relaxation in our DFT code, with the learned potential PET-MAD choosing the steps, 20 runs (192 to 252 atoms): 89 to 1,035 s each on 16 vCPUs (AMD EPYC, AMD EPYC 9755, Intel Xeon, Intel Xeon Platinum 8488C).", "r²SCAN+rVV10 single point in our DFT code, with a search for lower electronic states, 20 runs (192 to 252 atoms): 175 to 1,580 s each on 16 vCPUs (AMD EPYC, AMD EPYC 9755, Intel Xeon).", "search for low forms with the learned potential PET-MAD and D3(BJ), 11 runs (195 to 252 atoms): 3,748 to 9,497 s each on 16 vCPUs (AMD EPYC).", "search for low forms with the learned potential PET-MAD and D3(BJ) (192 atoms): 4,160 s on 32 vCPUs (AMD EPYC).", "rev-vdW-DF2 single point in our DFT code, with a search for lower electronic states, 5 runs (192 to 252 atoms): 127 to 305 s each on 16 vCPUs (AMD EPYC, AMD EPYC 9755).", "RPBE single point in our DFT code, with a search for lower electronic states, 5 runs (192 to 252 atoms): 111 to 240 s each on 16 vCPUs (AMD EPYC, AMD EPYC 9755, Intel Xeon).", "HSE06-D3(BJ) single point in our DFT code, with a search for lower electronic states, 3 runs (192 to 195 atoms): 24 to 30 s each on one H200.", "ωB97M-V single point in our DFT code, with a search for lower electronic states, 3 runs (192 to 195 atoms): 55 to 65 s each on one H200.", "HSE06-D3(BJ) single point in our DFT code, with a search for lower electronic states, 2 runs (237 to 252 atoms): 40 to 42 s each on one H100.", "ωB97M-V single point in our DFT code, with a search for lower electronic states, 2 runs (237 to 252 atoms): 98 s each on one H100.", "search for a molecule's low forms with the learned potential OrbMol-v2, 3 runs (3 to 57 atoms): 8 to 916 s each on 8 vCPUs (AMD EPYC).", "r²SCAN+rVV10 relaxation of a molecule in our DFT code, with the learned potential OrbMol-v2 choosing the steps, 4 runs (3 to 57 atoms): 14 to 509 s each on 16 vCPUs (AMD EPYC).", "r²SCAN+rVV10 single point of a molecule in our DFT code, with a search for lower electronic states (15 atoms): 29 s on 16 vCPUs (AMD EPYC).", "rev-vdW-DF2 single point of a molecule in our DFT code, with a search for lower electronic states, 2 runs (15 to 57 atoms): 20 to 128 s each on 16 vCPUs (AMD EPYC, Intel Xeon).", "RPBE single point of a molecule in our DFT code, with a search for lower electronic states, 2 runs (15 to 57 atoms): 13 to 39 s each on 16 vCPUs (AMD EPYC).", "HSE06-D3(BJ) single point of a molecule in our DFT code, with a search for lower electronic states, 2 runs (15 to 57 atoms): 14 to 19 s each on one H200.", "ωB97M-V single point of a molecule in our DFT code, with a search for lower electronic states, 2 runs (15 to 57 atoms): 22 to 44 s each on one H200.", "a run of our DFT code that needed more memory, 2 runs (57 atoms): 140 to 156 s each on 16 vCPUs (AMD EPYC).", "r²SCAN+rVV10 single point of a molecule in our DFT code, with a search for lower electronic states, 2 runs (57 atoms): 160 to 178 s each on 32 vCPUs (AMD EPYC, Intel Xeon).", "r²SCAN+rVV10 single point of a molecule in our DFT code, with a search for lower electronic states (3 atoms): 32 s on 8 vCPUs (AMD EPYC).", "rev-vdW-DF2 single point of a molecule in our DFT code, with a search for lower electronic states (3 atoms): 18 s on 8 vCPUs (AMD EPYC).", "RPBE single point of a molecule in our DFT code, with a search for lower electronic states (3 atoms): 11 s on 8 vCPUs (AMD EPYC).", "HSE06-D3(BJ) single point of a molecule in our DFT code, with a search for lower electronic states (3 atoms): 20 s on 8 vCPUs (AMD EPYC).", "ωB97M-V single point of a molecule in our DFT code, with a search for lower electronic states (3 atoms): 66 s on 8 vCPUs (AMD EPYC).", "r²SCAN+rVV10 single point of the bulk crystal in our DFT code, with a search for lower electronic states (6 atoms): 10 s on 16 vCPUs (AMD EPYC).", "rev-vdW-DF2 single point of the bulk crystal in our DFT code, with a search for lower electronic states (6 atoms): 6 s on 16 vCPUs (AMD EPYC).", "RPBE single point of the bulk crystal in our DFT code, with a search for lower electronic states (6 atoms): 8 s on 16 vCPUs (AMD EPYC).", "HSE06-D3(BJ) single point of the bulk crystal in our DFT code, with a search for lower electronic states (6 atoms): 13 s on one H200.", "ωB97M-V single point of the bulk crystal in our DFT code, with a search for lower electronic states (6 atoms): 15 s on one H200."]}